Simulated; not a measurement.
{"material": "Pd₂B on InAlAs₂(001)", "family": "metallic compounds on III–V and II–VI semiconductors", "design": {"semiconductor": "InAlAs2", "face": "(001)", "contact": "Pd2B"}, "name": "Pd₂B on InAlAs₂(001)", "semiconductor": "InAlAs2", "semiconductor_face": "(001)", "contact": "Pd2B", "contact_structure": "relaxed from COD 1511294", "contact_space_group": "Pnnm", "spin": "none, so any magnetic order is left out", "terminating_element": null, "segregated_element": null, "method": "Periodic cells of alternating semiconductor and contact, each with two interfaces and its own orientation of the contact, which takes the strain. The learned potential PET-MAD chose each cell's endings and arrangement. Our DFT code then relaxed all but the semiconductor's middle in r²SCAN (PAW, 480 eV). A barrier joins r²SCAN's Fermi level to the bulk's HSE06 band edges through the electrostatic potential in that middle, with spin–orbit coupling in the valence edge. It and the interface energy are means of the cell's two interfaces. The interface energy is against the bulk semiconductor and the strained contact, whose strain energy is the learned potential's, at the chemical potentials given, which are in the middle of any range that is left free, and against the pure element for any added atoms. That with no reservoir has each cell at the potentials that favour it least, of those that the two crystals allow with the difference between the two mixed elements held as given. A relaxation has settled once its forces are under 0.12 eV/Å and the next step promises under 0.03 eV, or once they are under 0.35 eV/Å and two steps have gained under 0.03 eV.", "check_against_measurements": {"summary": "This method failed its comparison with measurements on such contacts. Against 47 published barriers of cleanly laid contacts on III–V crystals, nearly all pure metals and two on an antimony-covered face, it was 0.30 eV off (root mean square), and 0.19 eV too low on average. The difference between two contacts on one crystal was 0.22 eV off, which is worse than the 0.17 eV of predicting none, though the difference between two semiconductors under one metal did beat that. These compounds, the ordered alloys and interface energies are unchecked. So these values are this method's, and aren't known to be a real contact's.", "properties": {}}, "notes": ["arsenic's chemical potential is against its layers as r²SCAN relaxed them, which lie much further apart than in grey arsenic", "every interface is clean and at 0 K; the search lets the outer 3 to 4 Å of each crystal mix, which for a reactive metal can take up most or all of the contact, as that may be only 11 Å thick", "the search is short and can miss the lowest arrangement, and the barriers have no image lowering or band bending", "the k-mesh is shifted to leave out the zone's centre, so states at a band's very edge aren't sampled; a negative barrier means that the Fermi level lies in the band, and its size is rough", "VASP supplied the band edges' small steps from the k-mesh to the true extrema, and the spin–orbit shift", "the two mixed elements' chemical potentials differ as the energies of formation of InAs and AlAs do, or as nearly as the contact allows", "InAlAs₂ is an ordered crystal, which stands for the alloy with equal parts"], "caution": "Some of these results are doubtful; see the notes after them.", "electron_barrier_eV": 0.65, "hole_barrier_eV": 0.71, "hse06_band_gap_eV": 1.36, "interface_energy_J_per_m2": 0.48, "interface_energy_with_no_reservoir_J_per_m2": 0.97, "values_are": "means over the cells", "cells_without_a_result": 0, "barrier_standard_error_eV": 0.08, "barrier_standard_error_is": "from the 0.14 eV by which such a contact's cells usually scatter", "chemical_potentials_against_the_elements_eV": {"In": -0.37, "Al": -0.85, "As": -0.37, "Pd": -0.21, "B": -0.43}, "cells": [{"contact_face": "(110)", "contact_strains_percent": [4.4, -5.7], "area_angstrom2": 86.3, "formula": "Al20As35B24In21Pd66", "electron_barrier_eV": 0.62, "hole_barrier_eV": 0.74, "interface_energy_J_per_m2": 0.33, "rough_electron_barriers_at_the_semiconductors_upper_and_lower_faces_from_the_field_in_its_middle_eV": [0.82, 0.43], "depth_of_the_deepest_atom_whose_bonding_differs_from_the_bulks_angstrom": 5.9, "k_mesh": [4, 4, 1], "largest_force_eV_per_angstrom": 0.063, "relaxation_settled": true, "thickest_mixed_layer_angstrom": 2.9, "contact_atoms": 90, "contact_atoms_over_3.6_angstrom_from_the_semiconductors": 45, "structure_from_the_learned_potential": {"lattice_angstrom": [[4.156, 8.311, 0.0], [-8.311, 4.156, 0.0], [2.561, 3.116, 34.702]], "species": ["B", "B", "B", "B", "B", "B", "B", "B", "Pd", "Pd", "Pd", "Pd", "Pd", "Pd", "Pd", "Pd", "Pd", "Pd", "Pd", "Pd", "Pd", "In", "In", "Pd", "In", "In", "In", "As", "Pd", "As", "As", "As", "Pd", "Pd", "As", "Al", "Al", "Al", "Al", "Al", "As", "As", "As", "As", "As", "In", "In", "In", "In", "In", "As", "As", "As", "As", "As", "Al", "Al", "Al", "Al", "Al", "As", "As", "As", "As", "As", "In", "In", "In", "In", "In", "As", "As", "As", "As", "As", "Al", "Al", "Al", "Al", "Al", "As", "As", "As", "As", "As", "In", "In", "In", "In", "In", "As", "As", "As", "Pd", "As", "Pd", "Pd", "Pd", "As", "Pd", "In", "Al", "Al", "Al", "Al", "Al", "Pd", "Pd", "Pd", "Pd", "Pd", "Pd", "Pd", "Pd", "Pd", "Pd", "Pd", "Pd", "B", "B", "B", "B", "B", "B", "B", "B", "Pd", "Pd", "Pd", "Pd", "Pd", "Pd", "Pd", "Pd", "Pd", "Pd", "Pd", "Pd", "Pd", "Pd", "Pd", "Pd", "B", "B", "B", "B", "B", "B", "B", "B", "Pd", "Pd", "Pd", "Pd", "Pd", "Pd", "Pd", "Pd", "Pd", "Pd", "Pd", "Pd", "Pd", "Pd", "Pd", "Pd"], "cartesian_positions_angstrom": [[-6.25, 3.553, -13.911], [-3.18, 4.622, -13.738], [-5.074, 10.708, -13.507], [0.021, 5.676, -13.596], [-0.517, 2.043, -13.836], [0.585, 9.3, -13.778], [-2.505, 8.18, -13.655], [-5.675, 7.233, -13.68], [-8.2, 4.262, -13.462], [1.318, 7.415, -13.368], [-2.005, 6.261, -13.128], [-5.177, 5.3, -13.368], [0.863, 2.906, -12.413], [-4.179, 7.971, -12.319], [-0.912, 8.779, -12.363], [-2.047, 1.722, -12.403], [-6.243, 2.986, -11.879], [-3.433, 4.053, -11.683], [0.276, 5.783, -11.436], [-4.875, 10.71, -11.352], [-5.281, 5.91, -10.56], [1.255, 8.144, -10.524], [-7.878, 4.919, -10.749], [-2.316, 6.408, -10.272], [-6.105, 8.495, -10.285], [-1.148, 3.704, -10.579], [-2.507, 9.091, -10.245], [-5.037, 3.512, -9.875], [1.029, 10.483, -9.103], [-0.281, 6.272, -8.841], [-4.278, 10.406, -8.654], [-3.964, 6.27, -8.488], [-6.485, 6.828, -8.197], [-1.594, 10.39, -7.953], [-0.621, 1.906, -8.491], [-3.991, 4.009, -7.361], [-4.176, 8.39, -7.218], [-0.029, -0.08, -7.14], [0.01, 4.246, -7.342], [0.122, 8.542, -7.561], [-6.155, 4.157, -5.968], [-6.251, 8.296, -5.9], [2.01, 8.275, -5.898], [-2.01, 4.153, -5.902], [-1.995, 8.376, -6.007], [-2.078, 10.389, -4.298], [-6.233, 6.233, -4.298], [2.078, 6.233, -4.298], [-2.078, 2.078, -4.298], [-2.078, 6.233, -4.298], [-4.156, 2.078, -2.695], [-4.156, 6.233, -2.695], [-4.156, 10.389, -2.695], [0.0, 2.078, -2.695], [0.0, 6.233, -2.695], [-4.156, 4.156, -1.348], [-4.156, 8.311, -1.348], [0.0, 0.0, -1.348], [0.0, 4.156, -1.348], [0.0, 8.311, -1.348], [-6.233, 4.156, 0.0], [-6.233, 8.311, 0.0], [2.078, 8.311, 0.0], [-2.078, 4.156, 0.0], [-2.078, 8.311, 0.0], [-2.078, 10.389, 1.603], [-6.233, 6.233, 1.603], [2.078, 6.233, 1.603], [-2.078, 2.078, 1.603], [-2.078, 6.233, 1.603], [-4.156, 2.078, 3.206], [-4.156, 6.233, 3.206], [-4.156, 10.389, 3.206], [0.0, 2.078, 3.206], [0.0, 6.233, 3.206], [-4.156, 4.156, 4.554], [-4.156, 8.311, 4.554], [0.0, 0.0, 4.554], [0.0, 4.156, 4.554], [0.0, 8.311, 4.554], [-6.247, 4.106, 5.952], [-6.248, 8.309, 5.93], [2.116, 8.204, 5.898], [-2.076, 4.207, 5.903], [-2.098, 8.274, 5.859], [-1.7, 2.044, 7.338], [-2.57, 10.284, 7.496], [-6.202, 6.211, 7.565], [2.279, 6.187, 7.677], [-1.912, 6.277, 7.616], [-0.007, 9.852, 8.517], [-0.251, 4.317, 9.086], [-4.015, 7.061, 9.14], [0.079, 1.884, 9.321], [0.086, 7.469, 9.217], [-4.298, 9.66, 9.635], [-2.65, 2.97, 9.832], [-5.842, 2.769, 10.0], [-8.146, 3.804, 10.161], [-1.734, 5.321, 10.811], [-6.218, 7.85, 10.7], [-4.26, 4.584, 11.03], [2.034, 6.762, 10.999], [-3.918, 1.521, 11.315], [-2.432, 8.998, 11.374], [-0.594, 3.086, 11.475], [-6.687, 5.225, 11.669], [-3.877, 6.97, 11.752], [-1.514, 0.823, 11.833], [-0.358, 7.504, 11.724], [-4.725, 9.576, 12.626], [0.599, 4.937, 12.619], [-2.756, 3.384, 12.746], [-5.686, 2.712, 12.76], [-4.717, 5.095, 13.717], [1.624, 7.206, 13.68], [-1.877, 6.072, 13.571], [-8.067, 3.982, 13.792], [-3.208, 10.423, 13.971], [-1.099, 4.266, 13.914], [-6.742, 5.572, 13.844], [-3.776, 6.994, 13.925], [-0.464, 7.582, 13.922], [-1.647, 0.78, 14.036], [2.025, 5.263, 14.213], [-4.241, 3.181, 14.399], [-0.33, 2.413, 14.094], [0.45, 9.518, 14.159], [-5.802, 7.457, 14.232], [-2.414, 8.585, 14.161], [-2.638, 3.982, 15.441], [-5.971, 2.913, 15.47], [0.297, 5.02, 15.369], [-4.755, 10.126, 15.42], [-3.617, 6.56, 16.019], [-6.752, 5.464, 16.069], [-0.447, 7.554, 16.07], [2.653, 8.609, 16.118], [-2.714, 9.13, 17.091], [-5.902, 8.096, 17.019], [-3.785, 1.869, 17.0], [-0.635, 2.891, 17.092], [-2.099, 7.222, 17.398], [-5.262, 6.179, 17.394], [1.027, 8.3, 17.488], [-0.011, 0.999, 17.53], [-4.685, 9.781, 17.512], [0.474, 4.667, 17.456], [-1.574, 10.853, 17.571], [-2.604, 3.555, 17.524], [-1.49, 5.338, 17.83], [-4.575, 4.296, 17.839], [1.665, 6.384, 17.849], [-3.545, 11.556, 17.904], [-3.796, 7.003, 18.734], [-6.832, 5.916, 18.852], [-0.643, 8.021, 18.806], [-1.662, 0.734, 18.884], [-4.583, 9.533, 19.609], [0.596, 4.333, 19.546], [-1.439, 10.532, 19.667], [-2.502, 3.258, 19.618], [-7.913, 3.914, 20.628], [1.382, 7.071, 20.566], [-4.782, 4.863, 20.567], [-1.717, 5.973, 20.506]]}, "structure_relaxed_in_r2scan": {"lattice_angstrom": [[4.156, 8.311, 0.0], [-8.311, 4.156, 0.0], [2.584, 3.073, 34.729]], "species": ["B", "B", "B", "B", "B", "B", "B", "B", "Pd", "Pd", "Pd", "Pd", "Pd", "Pd", "Pd", "Pd", "Pd", "Pd", "Pd", "Pd", "Pd", "In", "In", "Pd", "In", "In", "In", "As", "Pd", "As", "As", "As", "Pd", "Pd", "As", "Al", "Al", "Al", "Al", "Al", "As", "As", "As", "As", "As", "In", "In", "In", "In", "In", "As", "As", "As", "As", "As", "Al", "Al", "Al", "Al", "Al", "As", "As", "As", "As", "As", "In", "In", "In", "In", "In", "As", "As", "As", "As", "As", "Al", "Al", "Al", "Al", "Al", "As", "As", "As", "As", "As", "In", "In", "In", "In", "In", "As", "As", "As", "Pd", "As", "Pd", "Pd", "Pd", "As", "Pd", "In", "Al", "Al", "Al", "Al", "Al", "Pd", "Pd", "Pd", "Pd", "Pd", "Pd", "Pd", "Pd", "Pd", "Pd", "Pd", "Pd", "B", "B", "B", "B", "B", "B", "B", "B", "Pd", "Pd", "Pd", "Pd", "Pd", "Pd", "Pd", "Pd", "Pd", "Pd", "Pd", "Pd", "Pd", "Pd", "Pd", "Pd", "B", "B", "B", "B", "B", "B", "B", "B", "Pd", "Pd", "Pd", "Pd", "Pd", "Pd", "Pd", "Pd", "Pd", "Pd", "Pd", "Pd", "Pd", "Pd", "Pd", "Pd"], "cartesian_positions_angstrom": [[-6.244, 3.555, -13.913], [-3.181, 4.658, -13.762], [-5.114, 10.817, -13.596], [0.047, 5.614, -13.59], [-0.529, 2.064, -13.858], [0.558, 9.308, -13.831], [-2.528, 8.194, -13.664], [-5.682, 7.252, -13.687], [-8.19, 4.315, -13.498], [1.241, 7.417, -13.422], [-1.955, 6.284, -13.178], [-5.159, 5.329, -13.422], [0.848, 2.961, -12.432], [-4.151, 7.883, -12.286], [-0.928, 8.838, -12.385], [-2.092, 1.74, -12.431], [-6.242, 3.068, -11.88], [-3.414, 4.11, -11.713], [0.266, 5.786, -11.415], [-4.905, 10.696, -11.468], [-5.322, 5.895, -10.553], [1.238, 8.17, -10.585], [-7.924, 4.927, -10.785], [-2.306, 6.472, -10.311], [-6.09, 8.488, -10.308], [-1.153, 3.683, -10.575], [-2.548, 9.163, -10.274], [-4.99, 3.466, -9.884], [1.07, 10.477, -9.102], [-0.262, 6.241, -8.85], [-4.26, 10.369, -8.579], [-3.94, 6.271, -8.5], [-6.448, 6.843, -8.184], [-1.534, 10.361, -7.92], [-0.546, 1.879, -8.475], [-4.012, 4.022, -7.367], [-4.177, 8.347, -7.169], [-0.04, -0.1, -7.099], [0.002, 4.227, -7.346], [0.146, 8.504, -7.594], [-6.164, 4.153, -5.954], [-6.266, 8.291, -5.882], [1.991, 8.275, -5.886], [-2.02, 4.146, -5.91], [-1.99, 8.373, -5.995], [-2.078, 10.389, -4.298], [-6.233, 6.233, -4.298], [2.078, 6.233, -4.298], [-2.078, 2.078, -4.298], [-2.078, 6.233, -4.298], [-4.156, 2.078, -2.695], [-4.156, 6.233, -2.695], [-4.156, 10.389, -2.695], [0.0, 2.078, -2.695], [0.0, 6.233, -2.695], [-4.156, 4.156, -1.348], [-4.156, 8.311, -1.348], [0.0, 0.0, -1.348], [0.0, 4.156, -1.348], [0.0, 8.311, -1.348], [-6.233, 4.156, 0.0], [-6.233, 8.311, 0.0], [2.078, 8.311, 0.0], [-2.078, 4.156, 0.0], [-2.078, 8.311, 0.0], [-2.078, 10.389, 1.603], [-6.233, 6.233, 1.603], [2.078, 6.233, 1.603], [-2.078, 2.078, 1.603], [-2.078, 6.233, 1.603], [-4.156, 2.078, 3.206], [-4.156, 6.233, 3.206], [-4.156, 10.389, 3.206], [0.0, 2.078, 3.206], [0.0, 6.233, 3.206], [-4.156, 4.156, 4.554], [-4.156, 8.311, 4.554], [0.0, 0.0, 4.554], [0.0, 4.156, 4.554], [0.0, 8.311, 4.554], [-6.243, 4.102, 5.935], [-6.251, 8.309, 5.924], [2.111, 8.186, 5.89], [-2.068, 4.221, 5.897], [-2.098, 8.28, 5.856], [-1.69, 2.038, 7.315], [-2.584, 10.288, 7.502], [-6.284, 6.197, 7.553], [2.278, 6.176, 7.694], [-1.934, 6.289, 7.612], [0.007, 9.846, 8.451], [-0.296, 4.309, 9.12], [-4.069, 6.959, 9.126], [0.04, 1.866, 9.34], [0.046, 7.479, 9.206], [-4.272, 9.6, 9.641], [-2.669, 2.966, 9.809], [-5.791, 2.794, 9.957], [-8.126, 3.772, 10.159], [-1.713, 5.336, 10.836], [-6.208, 7.851, 10.74], [-4.271, 4.619, 11.033], [2.047, 6.752, 11.003], [-3.912, 1.558, 11.341], [-2.415, 9.033, 11.397], [-0.592, 3.055, 11.504], [-6.713, 5.275, 11.702], [-3.847, 7.0, 11.766], [-1.539, 0.801, 11.86], [-0.311, 7.542, 11.72], [-4.743, 9.621, 12.605], [0.593, 4.946, 12.6], [-2.752, 3.425, 12.726], [-5.689, 2.754, 12.724], [-4.744, 5.107, 13.739], [1.587, 7.207, 13.727], [-1.843, 6.087, 13.615], [-8.04, 3.998, 13.869], [-3.197, 10.438, 13.945], [-1.086, 4.28, 13.943], [-6.756, 5.636, 13.874], [-3.758, 6.967, 13.924], [-0.483, 7.646, 13.927], [-1.634, 0.767, 14.031], [2.03, 5.277, 14.179], [-4.244, 3.205, 14.355], [-0.346, 2.421, 14.094], [0.468, 9.552, 14.171], [-5.776, 7.481, 14.256], [-2.433, 8.595, 14.118], [-2.655, 3.961, 15.439], [-5.938, 2.876, 15.462], [0.334, 5.012, 15.374], [-4.738, 10.092, 15.407], [-3.602, 6.585, 16.03], [-6.737, 5.477, 16.087], [-0.469, 7.57, 16.064], [2.648, 8.625, 16.129], [-2.718, 9.128, 17.146], [-5.865, 8.097, 17.079], [-3.772, 1.867, 17.041], [-0.642, 2.885, 17.127], [-2.091, 7.228, 17.422], [-5.238, 6.182, 17.407], [1.031, 8.305, 17.494], [-0.015, 1.008, 17.539], [-4.69, 9.83, 17.506], [0.49, 4.641, 17.455], [-1.565, 10.845, 17.572], [-2.606, 3.576, 17.52], [-1.468, 5.346, 17.806], [-4.581, 4.299, 17.822], [1.644, 6.386, 17.812], [-3.539, 11.575, 17.857], [-3.767, 6.976, 18.769], [-6.823, 5.907, 18.867], [-0.632, 8.022, 18.827], [-1.646, 0.695, 18.916], [-4.58, 9.558, 19.602], [0.607, 4.326, 19.548], [-1.449, 10.557, 19.674], [-2.528, 3.274, 19.603], [-7.851, 3.899, 20.634], [1.384, 7.031, 20.56], [-4.793, 4.845, 20.605], [-1.692, 5.951, 20.516]]}}, {"contact_face": "(010)", "contact_strains_percent": [-1.4, -1.6], "area_angstrom2": 86.3, "formula": "Al19As37B30In21Pd74", "electron_barrier_eV": 0.71, "hole_barrier_eV": 0.65, "interface_energy_J_per_m2": 0.63, "rough_electron_barriers_at_the_semiconductors_upper_and_lower_faces_from_the_field_in_its_middle_eV": [0.65, 0.78], "depth_of_the_deepest_atom_whose_bonding_differs_from_the_bulks_angstrom": 4.2, "k_mesh": [4, 4, 1], "largest_force_eV_per_angstrom": 0.06, "relaxation_settled": true, "thickest_mixed_layer_angstrom": 0.5, "contact_atoms": 104, "contact_atoms_over_3.6_angstrom_from_the_semiconductors": 72, "structure_from_the_learned_potential": {"lattice_angstrom": [[4.156, 8.311, 0.0], [-8.311, 4.156, 0.0], [1.132, -4.264, 38.085]], "species": ["Pd", "Pd", "Pd", "Pd", "Pd", "Pd", "B", "B", "B", "B", "B", "B", "Pd", "Pd", "Pd", "Pd", "Pd", "Pd", "Pd", "Pd", "Pd", "Pd", "Pd", "Pd", "As", "In", "In", "In", "As", "In", "In", "As", "As", "As", "As", "As", "In", "Al", "Al", "Al", "Al", "Al", "As", "As", "As", "As", "As", "In", "In", "In", "In", "In", "As", "As", "As", "As", "As", "Al", "Al", "Al", "Al", "Al", "As", "As", "As", "As", "As", "In", "In", "In", "In", "In", "As", "As", "As", "As", "As", "Al", "Al", "Al", "Al", "Al", "As", "As", "As", "As", "As", "In", "In", "In", "In", "In", "As", "As", "As", "As", "As", "Pd", "Pd", "Al", "Al", "Al", "Al", "Pd", "Pd", "Pd", "Pd", "Pd", "Pd", "Pd", "Pd", "Pd", "Pd", "Pd", "Pd", "B", "B", "B", "B", "B", "B", "Pd", "Pd", "Pd", "Pd", "Pd", "Pd", "Pd", "Pd", "Pd", "Pd", "Pd", "Pd", "B", "B", "B", "B", "B", "B", "Pd", "Pd", "Pd", "Pd", "Pd", "Pd", "Pd", "Pd", "Pd", "Pd", "Pd", "Pd", "B", "B", "B", "B", "B", "B", "Pd", "Pd", "Pd", "Pd", "Pd", "Pd", "Pd", "Pd", "Pd", "Pd", "Pd", "Pd", "B", "B", "B", "B", "B", "B", "Pd", "Pd", "Pd", "Pd", "Pd", "Pd"], "cartesian_positions_angstrom": [[-5.571, 2.828, -15.053], [-8.407, 4.223, -15.023], [-6.264, 8.469, -15.054], [-0.687, 5.737, -15.006], [-2.777, 1.447, -14.99], [-3.477, 7.137, -14.996], [-5.41, 6.719, -14.274], [-2.624, 5.331, -14.341], [0.135, 3.973, -14.26], [2.164, 7.967, -14.116], [-3.308, 10.91, -14.11], [-0.464, 9.487, -14.041], [-4.534, 4.949, -13.655], [-7.368, 6.318, -13.666], [-5.219, 10.431, -13.334], [-1.803, 3.584, -13.512], [-2.396, 9.189, -13.35], [0.346, 7.761, -13.181], [-2.172, 6.277, -12.492], [-6.871, 3.761, -12.46], [-5.198, 7.603, -12.379], [-1.307, 0.692, -12.402], [0.613, 4.84, -12.383], [-4.155, 2.369, -12.394], [-3.14, 8.207, -11.266], [-4.715, 5.075, -11.028], [2.137, 6.677, -10.791], [-7.449, 6.468, -11.038], [-1.494, 4.254, -11.18], [-2.328, 1.74, -10.205], [-2.064, 10.564, -10.326], [0.38, 6.334, -8.582], [-4.31, 6.127, -8.555], [-4.273, 10.484, -8.805], [-0.088, 2.09, -8.604], [-4.28, 2.037, -8.513], [-1.946, 6.459, -9.596], [-4.14, 4.122, -7.165], [-4.231, 8.393, -7.386], [0.016, -0.016, -7.313], [0.056, 4.192, -7.296], [0.015, 8.299, -7.15], [-6.255, 4.14, -5.894], [-6.214, 8.314, -5.913], [2.125, 8.331, -5.884], [-2.021, 4.161, -5.91], [-2.15, 8.298, -5.949], [-2.078, 10.389, -4.298], [-6.233, 6.233, -4.298], [2.078, 6.233, -4.298], [-2.078, 2.078, -4.298], [-2.078, 6.233, -4.298], [-4.156, 2.078, -2.695], [-4.156, 6.233, -2.695], [-4.156, 10.389, -2.695], [0.0, 2.078, -2.695], [0.0, 6.233, -2.695], [-4.156, 4.156, -1.348], [-4.156, 8.311, -1.348], [0.0, 0.0, -1.348], [0.0, 4.156, -1.348], [0.0, 8.311, -1.348], [-6.233, 4.156, 0.0], [-6.233, 8.311, 0.0], [2.078, 8.311, 0.0], [-2.078, 4.156, 0.0], [-2.078, 8.311, 0.0], [-2.078, 10.389, 1.603], [-6.233, 6.233, 1.603], [2.078, 6.233, 1.603], [-2.078, 2.078, 1.603], [-2.078, 6.233, 1.603], [-4.156, 2.078, 3.206], [-4.156, 6.233, 3.206], [-4.156, 10.389, 3.206], [0.0, 2.078, 3.206], [0.0, 6.233, 3.206], [-4.156, 4.156, 4.554], [-4.156, 8.311, 4.554], [0.0, 0.0, 4.554], [0.0, 4.156, 4.554], [0.0, 8.311, 4.554], [-6.229, 4.211, 5.897], [-6.228, 8.264, 5.929], [2.076, 8.299, 5.905], [-2.085, 4.193, 5.922], [-2.083, 8.237, 5.889], [-2.086, 10.374, 7.362], [-1.948, 2.094, 7.476], [1.918, 6.202, 7.494], [-2.01, 6.228, 7.618], [-6.295, 6.224, 7.621], [-4.173, 10.544, 8.95], [-0.004, 10.226, 8.965], [-0.048, 2.448, 9.325], [0.024, 5.884, 9.352], [-4.127, 6.25, 9.424], [-1.969, 7.688, 10.119], [-6.292, 4.914, 10.14], [3.679, 8.515, 10.178], [0.5, 8.131, 10.227], [-4.086, 3.761, 10.55], [-4.203, 8.752, 10.605], [0.113, 4.199, 11.344], [-3.363, 11.082, 11.62], [-2.718, 5.528, 11.627], [-0.729, 9.826, 11.633], [-5.495, 6.983, 11.726], [2.143, 8.163, 11.958], [0.375, 1.383, 12.51], [-2.417, 2.818, 12.506], [-0.31, 6.933, 12.532], [2.564, 5.53, 12.571], [-5.143, 4.248, 12.733], [-2.985, 8.349, 12.742], [0.576, 5.143, 13.129], [-7.083, 3.818, 13.365], [-4.254, 2.471, 13.399], [-2.174, 6.544, 13.408], [-1.468, 1.207, 13.438], [-4.947, 7.981, 13.439], [-1.294, 4.805, 14.124], [1.408, 3.458, 14.15], [0.749, 9.06, 14.238], [-2.004, 10.437, 14.271], [-4.065, 6.267, 14.293], [3.533, 7.694, 14.301], [-4.439, 9.004, 15.252], [-6.54, 4.881, 15.222], [1.11, 6.264, 15.064], [-0.99, 2.1, 15.268], [-1.656, 7.606, 15.239], [-3.735, 3.478, 15.24], [-2.522, 9.36, 16.029], [-4.636, 5.185, 16.038], [2.97, 6.568, 16.008], [0.938, 2.475, 16.0], [0.25, 7.951, 15.996], [-1.828, 3.872, 15.999], [-3.414, 11.089, 16.839], [-5.484, 6.934, 16.838], [2.128, 8.298, 16.848], [0.085, 4.222, 16.772], [-0.616, 9.693, 16.842], [-2.718, 5.555, 16.841], [-3.048, 8.336, 17.843], [-5.14, 4.166, 17.849], [2.482, 5.557, 17.828], [0.407, 1.408, 17.819], [-0.279, 6.937, 17.817], [-2.358, 2.799, 17.827], [-4.959, 7.982, 18.629], [-7.051, 3.826, 18.642], [0.574, 5.201, 18.614], [-1.492, 1.071, 18.64], [-2.182, 6.605, 18.634], [-4.261, 2.442, 18.648], [-2.013, 10.417, 19.462], [-4.089, 6.252, 19.436], [3.518, 7.644, 19.451], [1.446, 3.484, 19.434], [0.759, 9.018, 19.442], [-1.319, 4.875, 19.445], [-4.443, 8.998, 20.446], [-6.513, 4.893, 20.436], [1.084, 6.216, 20.443], [-0.963, 2.139, 20.444], [-1.693, 7.622, 20.459], [-3.71, 3.504, 20.444], [-2.553, 9.359, 21.281], [-4.594, 5.233, 21.246], [2.976, 6.54, 21.259], [0.936, 2.476, 21.258], [0.219, 7.949, 21.241], [-1.804, 3.883, 21.282], [-3.433, 11.121, 22.007], [-5.477, 6.944, 22.072], [2.155, 8.322, 21.976], [0.088, 4.173, 22.145], [-0.623, 9.715, 21.987], [-2.712, 5.569, 22.114]]}, "structure_relaxed_in_r2scan": {"lattice_angstrom": [[4.156, 8.311, 0.0], [-8.311, 4.156, 0.0], [1.118, -4.286, 38.069]], "species": ["Pd", "Pd", "Pd", "Pd", "Pd", "Pd", "B", "B", "B", "B", "B", "B", "Pd", "Pd", "Pd", "Pd", "Pd", "Pd", "Pd", "Pd", "Pd", "Pd", "Pd", "Pd", "As", "In", "In", "In", "As", "In", "In", "As", "As", "As", "As", "As", "In", "Al", "Al", "Al", "Al", "Al", "As", "As", "As", "As", "As", "In", "In", "In", "In", "In", "As", "As", "As", "As", "As", "Al", "Al", "Al", "Al", "Al", "As", "As", "As", "As", "As", "In", "In", "In", "In", "In", "As", "As", "As", "As", "As", "Al", "Al", "Al", "Al", "Al", "As", "As", "As", "As", "As", "In", "In", "In", "In", "In", "As", "As", "As", "As", "As", "Pd", "Pd", "Al", "Al", "Al", "Al", "Pd", "Pd", "Pd", "Pd", "Pd", "Pd", "Pd", "Pd", "Pd", "Pd", "Pd", "Pd", "B", "B", "B", "B", "B", "B", "Pd", "Pd", "Pd", "Pd", "Pd", "Pd", "Pd", "Pd", "Pd", "Pd", "Pd", "Pd", "B", "B", "B", "B", "B", "B", "Pd", "Pd", "Pd", "Pd", "Pd", "Pd", "Pd", "Pd", "Pd", "Pd", "Pd", "Pd", "B", "B", "B", "B", "B", "B", "Pd", "Pd", "Pd", "Pd", "Pd", "Pd", "Pd", "Pd", "Pd", "Pd", "Pd", "Pd", "B", "B", "B", "B", "B", "B", "Pd", "Pd", "Pd", "Pd", "Pd", "Pd"], "cartesian_positions_angstrom": [[-5.574, 2.836, -15.066], [-8.395, 4.234, -15.02], [-6.247, 8.476, -15.074], [-0.668, 5.745, -15.025], [-2.776, 1.462, -15.002], [-3.458, 7.176, -14.969], [-5.393, 6.741, -14.256], [-2.607, 5.365, -14.34], [0.176, 3.989, -14.242], [2.183, 7.986, -14.117], [-3.297, 10.927, -14.115], [-0.454, 9.536, -14.026], [-4.521, 4.949, -13.665], [-7.348, 6.314, -13.662], [-5.2, 10.435, -13.335], [-1.782, 3.602, -13.546], [-2.37, 9.247, -13.277], [0.346, 7.773, -13.216], [-2.122, 6.279, -12.499], [-6.863, 3.778, -12.444], [-5.204, 7.618, -12.38], [-1.33, 0.703, -12.392], [0.604, 4.85, -12.389], [-4.078, 2.41, -12.377], [-3.137, 8.154, -11.25], [-4.729, 5.035, -11.033], [2.12, 6.699, -10.801], [-7.474, 6.435, -11.043], [-1.6, 4.168, -11.18], [-2.322, 1.662, -10.126], [-2.082, 10.551, -10.332], [0.357, 6.32, -8.59], [-4.348, 6.128, -8.551], [-4.288, 10.469, -8.801], [-0.07, 2.086, -8.588], [-4.309, 2.028, -8.5], [-1.972, 6.38, -9.591], [-4.147, 4.118, -7.169], [-4.233, 8.386, -7.378], [0.02, -0.025, -7.309], [0.047, 4.193, -7.291], [0.005, 8.287, -7.148], [-6.254, 4.139, -5.882], [-6.222, 8.314, -5.903], [2.121, 8.328, -5.878], [-2.029, 4.16, -5.904], [-2.154, 8.298, -5.934], [-2.078, 10.389, -4.298], [-6.233, 6.233, -4.298], [2.078, 6.233, -4.298], [-2.078, 2.078, -4.298], [-2.078, 6.233, -4.298], [-4.156, 2.078, -2.695], [-4.156, 6.233, -2.695], [-4.156, 10.389, -2.695], [0.0, 2.078, -2.695], [0.0, 6.233, -2.695], [-4.156, 4.156, -1.348], [-4.156, 8.311, -1.348], [0.0, 0.0, -1.348], [0.0, 4.156, -1.348], [0.0, 8.311, -1.348], [-6.233, 4.156, 0.0], [-6.233, 8.311, 0.0], [2.078, 8.311, 0.0], [-2.078, 4.156, 0.0], [-2.078, 8.311, 0.0], [-2.078, 10.389, 1.603], [-6.233, 6.233, 1.603], [2.078, 6.233, 1.603], [-2.078, 2.078, 1.603], [-2.078, 6.233, 1.603], [-4.156, 2.078, 3.206], [-4.156, 6.233, 3.206], [-4.156, 10.389, 3.206], [0.0, 2.078, 3.206], [0.0, 6.233, 3.206], [-4.156, 4.156, 4.554], [-4.156, 8.311, 4.554], [0.0, 0.0, 4.554], [0.0, 4.156, 4.554], [0.0, 8.311, 4.554], [-6.23, 4.208, 5.897], [-6.226, 8.27, 5.938], [2.081, 8.3, 5.914], [-2.082, 4.19, 5.915], [-2.083, 8.247, 5.887], [-2.082, 10.378, 7.384], [-1.918, 2.098, 7.492], [1.91, 6.207, 7.524], [-2.028, 6.23, 7.61], [-6.275, 6.221, 7.626], [-4.163, 10.505, 8.95], [0.018, 10.26, 8.927], [-0.02, 2.435, 9.342], [-0.006, 5.928, 9.352], [-4.111, 6.221, 9.426], [-1.97, 7.694, 10.139], [-6.307, 4.911, 10.129], [3.673, 8.492, 10.164], [0.487, 8.18, 10.226], [-4.077, 3.778, 10.527], [-4.217, 8.718, 10.611], [0.118, 4.198, 11.359], [-3.358, 11.083, 11.62], [-2.766, 5.583, 11.651], [-0.756, 9.857, 11.632], [-5.545, 6.988, 11.73], [2.147, 8.15, 11.963], [0.361, 1.38, 12.488], [-2.412, 2.851, 12.504], [-0.313, 6.928, 12.505], [2.571, 5.53, 12.57], [-5.122, 4.259, 12.71], [-2.982, 8.37, 12.742], [0.576, 5.149, 13.136], [-7.06, 3.838, 13.355], [-4.26, 2.476, 13.384], [-2.162, 6.556, 13.41], [-1.478, 1.208, 13.426], [-4.947, 7.973, 13.426], [-1.292, 4.82, 14.146], [1.404, 3.453, 14.144], [0.743, 9.07, 14.223], [-2.002, 10.457, 14.284], [-4.062, 6.278, 14.312], [3.547, 7.688, 14.285], [-4.432, 9.014, 15.225], [-6.531, 4.894, 15.202], [1.105, 6.279, 15.041], [-0.989, 2.09, 15.258], [-1.656, 7.626, 15.224], [-3.736, 3.483, 15.218], [-2.521, 9.38, 16.032], [-4.637, 5.176, 16.035], [2.965, 6.569, 15.991], [0.94, 2.481, 15.99], [0.246, 7.963, 15.986], [-1.824, 3.866, 15.994], [-3.428, 11.09, 16.848], [-5.486, 6.928, 16.851], [2.118, 8.291, 16.843], [0.082, 4.215, 16.782], [-0.627, 9.687, 16.865], [-2.719, 5.545, 16.848], [-3.061, 8.32, 17.817], [-5.14, 4.163, 17.841], [2.479, 5.549, 17.808], [0.399, 1.401, 17.798], [-0.279, 6.927, 17.799], [-2.366, 2.78, 17.794], [-4.961, 7.982, 18.634], [-7.049, 3.826, 18.634], [0.578, 5.205, 18.614], [-1.494, 1.062, 18.629], [-2.178, 6.601, 18.627], [-4.258, 2.446, 18.65], [-2.011, 10.419, 19.472], [-4.083, 6.254, 19.44], [3.524, 7.648, 19.457], [1.446, 3.489, 19.445], [0.758, 9.019, 19.444], [-1.317, 4.87, 19.448], [-4.439, 9.012, 20.425], [-6.514, 4.899, 20.414], [1.091, 6.217, 20.432], [-0.968, 2.139, 20.424], [-1.689, 7.623, 20.439], [-3.712, 3.496, 20.439], [-2.549, 9.354, 21.277], [-4.593, 5.234, 21.234], [2.98, 6.557, 21.257], [0.926, 2.477, 21.247], [0.224, 7.946, 21.225], [-1.806, 3.874, 21.276], [-3.426, 11.107, 22.013], [-5.482, 6.942, 22.065], [2.15, 8.335, 21.963], [0.072, 4.16, 22.166], [-0.62, 9.702, 21.995], [-2.718, 5.553, 22.125]]}}, {"contact_face": "(010)", "contact_strains_percent": [4.0, -6.6], "area_angstrom2": 86.3, "formula": "Al20As40B30In26Pd75", "electron_barrier_eV": 0.61, "hole_barrier_eV": 0.75, "interface_energy_J_per_m2": 0.5, "rough_electron_barriers_at_the_semiconductors_upper_and_lower_faces_from_the_field_in_its_middle_eV": [0.66, 0.55], "depth_of_the_deepest_atom_whose_bonding_differs_from_the_bulks_angstrom": 4.4, "k_mesh": [6, 2, 1], "largest_force_eV_per_angstrom": 0.055, "relaxation_settled": true, "thickest_mixed_layer_angstrom": 0.8, "contact_atoms": 105, "contact_atoms_over_3.6_angstrom_from_the_semiconductors": 79, "structure_from_the_learned_potential": {"lattice_angstrom": [[4.156, 4.156, 0.0], [-12.467, 8.311, 0.0], [4.808, -5.017, 41.147]], "species": ["Pd", "Pd", "Pd", "Pd", "Pd", "Pd", "B", "B", "B", "B", "B", "B", "Pd", "Pd", "Pd", "Pd", "Pd", "Pd", "Pd", "Pd", "Pd", "Pd", "Pd", "Pd", "In", "In", "In", "In", "In", "In", "Pd", "As", "As", "As", "As", "As", "Al", "Al", "Al", "Al", "Al", "As", "As", "As", "As", "As", "In", "In", "In", "In", "In", "As", "As", "As", "As", "As", "Al", "Al", "Al", "Al", "Al", "As", "As", "As", "As", "As", "In", "In", "In", "In", "In", "As", "As", "As", "As", "As", "Al", "Al", "Al", "Al", "Al", "As", "As", "As", "As", "As", "In", "In", "In", "In", "In", "As", "As", "As", "As", "As", "Al", "Al", "Al", "Al", "Al", "As", "As", "As", "As", "As", "Pd", "Pd", "In", "In", "In", "In", "In", "Pd", "Pd", "Pd", "Pd", "Pd", "Pd", "Pd", "Pd", "Pd", "Pd", "Pd", "Pd", "B", "B", "B", "B", "B", "B", "Pd", "Pd", "Pd", "Pd", "Pd", "Pd", "Pd", "Pd", "Pd", "Pd", "Pd", "Pd", "B", "B", "B", "B", "B", "B", "Pd", "Pd", "Pd", "Pd", "Pd", "Pd", "Pd", "Pd", "Pd", "Pd", "Pd", "Pd", "B", "B", "B", "B", "B", "B", "Pd", "Pd", "Pd", "Pd", "Pd", "Pd", "Pd", "Pd", "Pd", "Pd", "Pd", "Pd", "B", "B", "B", "B", "B", "B", "Pd", "Pd", "Pd", "Pd", "Pd", "Pd"], "cartesian_positions_angstrom": [[-3.678, 3.909, -14.632], [-1.562, 5.956, -14.596], [-7.08, 7.33, -14.632], [1.886, 2.486, -14.688], [-0.156, 0.416, -14.689], [-4.944, 9.361, -14.583], [-6.914, 9.318, -13.826], [-3.516, 5.86, -13.716], [-9.013, 7.142, -13.798], [2.048, 4.401, -13.816], [-0.036, 2.388, -13.827], [-5.596, 3.71, -13.677], [-8.857, 9.117, -13.195], [-1.941, 2.163, -13.06], [-5.429, 5.645, -12.948], [0.19, 4.244, -12.892], [-6.744, 11.16, -12.85], [-3.262, 7.652, -12.688], [-2.525, 4.807, -12.214], [3.066, 3.438, -12.311], [-6.066, 8.349, -12.183], [-0.453, 7.006, -12.108], [-8.266, 6.398, -12.013], [0.775, 1.461, -12.169], [-9.673, 8.92, -10.664], [-2.203, 2.843, -10.4], [-6.096, 6.34, -10.364], [1.399, 3.674, -10.369], [-2.196, 6.438, -10.193], [-6.196, 10.069, -10.205], [-12.326, 8.287, -9.867], [-0.162, 2.256, -8.728], [-8.361, 10.183, -8.695], [-0.01, 6.272, -8.664], [-8.2, 6.176, -8.646], [-4.197, 6.245, -8.551], [-8.282, 8.205, -7.219], [-4.153, 4.146, -7.238], [-4.141, 8.318, -7.225], [0.001, 0.002, -7.373], [-0.005, 4.226, -7.22], [-10.415, 8.304, -5.949], [-6.222, 4.153, -5.893], [-6.219, 8.315, -5.886], [2.116, 4.159, -5.948], [-2.078, 4.163, -5.895], [-6.233, 10.389, -4.298], [-2.078, 6.233, -4.298], [-6.233, 6.233, -4.298], [-10.389, 10.389, -4.298], [-2.078, 2.078, -4.298], [-8.311, 6.233, -2.695], [0.0, 6.233, -2.695], [-4.156, 6.233, -2.695], [-8.311, 10.389, -2.695], [0.0, 2.078, -2.695], [-8.311, 8.311, -1.348], [-4.156, 4.156, -1.348], [-4.156, 8.311, -1.348], [0.0, 0.0, -1.348], [0.0, 4.156, -1.348], [-10.389, 8.311, 0.0], [-6.233, 4.156, 0.0], [-6.233, 8.311, 0.0], [2.078, 4.156, 0.0], [-2.078, 4.156, 0.0], [-6.233, 10.389, 1.603], [-2.078, 6.233, 1.603], [-6.233, 6.233, 1.603], [-10.389, 10.389, 1.603], [-2.078, 2.078, 1.603], [-8.311, 6.233, 3.206], [0.0, 6.233, 3.206], [-4.156, 6.233, 3.206], [-8.311, 10.389, 3.206], [0.0, 2.078, 3.206], [-8.311, 8.311, 4.554], [-4.156, 4.156, 4.554], [-4.156, 8.311, 4.554], [0.0, 0.0, 4.554], [0.0, 4.156, 4.554], [-10.388, 8.288, 5.894], [-6.234, 4.154, 5.91], [-6.236, 8.274, 5.92], [2.081, 4.16, 5.902], [-2.081, 4.188, 5.909], [-10.375, 10.372, 7.468], [-2.065, 2.102, 7.477], [-6.244, 10.367, 7.493], [-2.106, 6.258, 7.537], [-6.242, 6.199, 7.548], [0.018, 6.236, 9.093], [0.022, 2.073, 9.077], [-8.319, 10.374, 9.105], [-8.346, 6.172, 9.137], [-4.171, 6.246, 9.183], [-8.373, 8.272, 10.405], [0.172, 4.152, 10.396], [-4.014, 4.129, 10.452], [4.113, 4.158, 10.425], [-4.375, 8.306, 10.575], [-6.265, 4.285, 11.684], [-10.431, 8.281, 11.734], [-1.873, 4.085, 11.759], [2.132, 4.206, 11.887], [-6.462, 8.295, 11.969], [-4.117, 4.136, 13.04], [-4.164, 8.29, 13.248], [-2.089, 6.259, 13.243], [-10.377, 10.294, 13.366], [-6.353, 10.53, 13.513], [-6.133, 6.118, 13.657], [-1.757, 2.141, 13.599], [-6.392, 8.425, 15.189], [-8.408, 6.458, 15.226], [2.573, 3.808, 15.22], [0.362, 1.741, 15.327], [-0.957, 7.285, 15.41], [-3.123, 5.149, 15.417], [-9.236, 9.281, 15.856], [-0.228, 4.418, 16.072], [-3.662, 7.854, 16.134], [-7.087, 11.278, 16.061], [-5.724, 5.754, 16.304], [-2.286, 2.305, 16.218], [-9.032, 11.137, 16.786], [-11.062, 9.044, 16.821], [-0.063, 6.277, 16.931], [-2.093, 4.247, 16.924], [-5.566, 7.722, 16.943], [-7.687, 5.588, 16.949], [-7.548, 7.582, 17.716], [-5.464, 9.652, 17.747], [1.525, 2.679, 17.72], [-1.982, 6.168, 17.82], [-0.53, 0.574, 17.756], [-4.01, 4.04, 17.859], [-6.85, 4.796, 18.816], [-10.287, 8.259, 18.694], [-1.256, 3.388, 18.76], [-4.761, 6.888, 18.809], [-8.222, 10.328, 18.679], [0.807, 5.455, 18.77], [-2.832, 7.018, 19.592], [-6.321, 10.504, 19.521], [-1.414, 1.453, 19.512], [-4.911, 4.946, 19.569], [-8.375, 8.418, 19.502], [0.676, 3.518, 19.517], [-0.89, 7.156, 20.355], [-8.54, 6.497, 20.321], [0.514, 1.599, 20.313], [-2.964, 5.075, 20.354], [-6.458, 8.571, 20.323], [2.596, 3.678, 20.309], [-3.673, 7.862, 21.392], [-7.126, 11.314, 21.352], [-2.248, 2.283, 21.355], [-5.748, 5.781, 21.382], [-9.205, 9.24, 21.338], [-0.173, 4.362, 21.352], [-7.696, 5.654, 22.128], [-11.13, 9.086, 22.132], [-2.098, 4.208, 22.141], [-5.618, 7.724, 22.136], [-9.054, 11.163, 22.13], [-0.02, 6.285, 22.137], [-1.958, 6.149, 22.904], [-5.461, 9.649, 22.925], [-0.587, 0.619, 22.931], [-4.04, 4.07, 22.905], [-7.541, 7.577, 22.921], [1.492, 2.698, 22.925], [-6.832, 4.794, 23.929], [-10.306, 8.266, 23.958], [-1.255, 3.371, 23.953], [-4.756, 6.854, 23.934], [-8.232, 10.346, 23.959], [0.815, 5.454, 23.958], [-2.819, 7.012, 24.696], [-6.309, 10.492, 24.755], [-1.414, 1.435, 24.763], [-4.89, 4.902, 24.711], [-8.385, 8.427, 24.746], [0.669, 3.528, 24.748], [-0.89, 7.12, 25.493], [-8.524, 6.493, 25.509], [0.502, 1.619, 25.575], [-2.946, 5.08, 25.474], [-6.45, 8.553, 25.512], [2.572, 3.678, 25.587]]}, "structure_relaxed_in_r2scan": {"lattice_angstrom": [[4.156, 4.156, 0.0], [-12.467, 8.311, 0.0], [4.821, -5.038, 41.159]], "species": ["Pd", "Pd", "Pd", "Pd", "Pd", "Pd", "B", "B", "B", "B", "B", "B", "Pd", "Pd", "Pd", "Pd", "Pd", "Pd", "Pd", "Pd", "Pd", "Pd", "Pd", "Pd", "In", "In", "In", "In", "In", "In", "Pd", "As", "As", "As", "As", "As", "Al", "Al", "Al", "Al", "Al", "As", "As", "As", "As", "As", "In", "In", "In", "In", "In", "As", "As", "As", "As", "As", "Al", "Al", "Al", "Al", "Al", "As", "As", "As", "As", "As", "In", "In", "In", "In", "In", "As", "As", "As", "As", "As", "Al", "Al", "Al", "Al", "Al", "As", "As", "As", "As", "As", "In", "In", "In", "In", "In", "As", "As", "As", "As", "As", "Al", "Al", "Al", "Al", "Al", "As", "As", "As", "As", "As", "Pd", "Pd", "In", "In", "In", "In", "In", "Pd", "Pd", "Pd", "Pd", "Pd", "Pd", "Pd", "Pd", "Pd", "Pd", "Pd", "Pd", "B", "B", "B", "B", "B", "B", "Pd", "Pd", "Pd", "Pd", "Pd", "Pd", "Pd", "Pd", "Pd", "Pd", "Pd", "Pd", "B", "B", "B", "B", "B", "B", "Pd", "Pd", "Pd", "Pd", "Pd", "Pd", "Pd", "Pd", "Pd", "Pd", "Pd", "Pd", "B", "B", "B", "B", "B", "B", "Pd", "Pd", "Pd", "Pd", "Pd", "Pd", "Pd", "Pd", "Pd", "Pd", "Pd", "Pd", "B", "B", "B", "B", "B", "B", "Pd", "Pd", "Pd", "Pd", "Pd", "Pd"], "cartesian_positions_angstrom": [[-3.719, 3.942, -14.672], [-1.588, 5.962, -14.612], [-7.108, 7.362, -14.648], [1.874, 2.496, -14.682], [-0.154, 0.412, -14.666], [-4.962, 9.389, -14.58], [-6.931, 9.33, -13.806], [-3.52, 5.841, -13.702], [-9.004, 7.164, -13.784], [2.072, 4.384, -13.791], [-0.029, 2.353, -13.832], [-5.605, 3.709, -13.696], [-8.874, 9.141, -13.163], [-1.943, 2.136, -13.03], [-5.436, 5.621, -12.93], [0.174, 4.242, -12.964], [-6.728, 11.177, -12.865], [-3.255, 7.641, -12.697], [-2.523, 4.769, -12.225], [3.066, 3.42, -12.276], [-6.056, 8.317, -12.214], [-0.432, 6.958, -12.173], [-8.238, 6.349, -12.048], [0.725, 1.494, -12.112], [-9.701, 8.914, -10.645], [-2.206, 2.822, -10.367], [-6.078, 6.333, -10.357], [1.313, 3.804, -10.405], [-2.18, 6.437, -10.223], [-6.206, 10.032, -10.225], [-12.328, 8.297, -9.832], [-0.145, 2.246, -8.726], [-8.372, 10.18, -8.686], [-0.028, 6.282, -8.614], [-8.212, 6.182, -8.643], [-4.18, 6.241, -8.541], [-8.291, 8.201, -7.216], [-4.15, 4.158, -7.22], [-4.147, 8.316, -7.235], [0.006, -0.007, -7.361], [0.011, 4.222, -7.219], [-10.416, 8.299, -5.938], [-6.23, 4.157, -5.884], [-6.222, 8.313, -5.882], [2.12, 4.158, -5.935], [-2.067, 4.16, -5.884], [-6.233, 10.389, -4.298], [-2.078, 6.233, -4.298], [-6.233, 6.233, -4.298], [-10.389, 10.389, -4.298], [-2.078, 2.078, -4.298], [-8.311, 6.233, -2.695], [0.0, 6.233, -2.695], [-4.156, 6.233, -2.695], [-8.311, 10.389, -2.695], [0.0, 2.078, -2.695], [-8.311, 8.311, -1.348], [-4.156, 4.156, -1.348], [-4.156, 8.311, -1.348], [0.0, 0.0, -1.348], [0.0, 4.156, -1.348], [-10.389, 8.311, 0.0], [-6.233, 4.156, 0.0], [-6.233, 8.311, 0.0], [2.078, 4.156, 0.0], [-2.078, 4.156, 0.0], [-6.233, 10.389, 1.603], [-2.078, 6.233, 1.603], [-6.233, 6.233, 1.603], [-10.389, 10.389, 1.603], [-2.078, 2.078, 1.603], [-8.311, 6.233, 3.206], [0.0, 6.233, 3.206], [-4.156, 6.233, 3.206], [-8.311, 10.389, 3.206], [0.0, 2.078, 3.206], [-8.311, 8.311, 4.554], [-4.156, 4.156, 4.554], [-4.156, 8.311, 4.554], [0.0, 0.0, 4.554], [0.0, 4.156, 4.554], [-10.388, 8.294, 5.891], [-6.234, 4.159, 5.906], [-6.236, 8.283, 5.916], [2.082, 4.161, 5.896], [-2.081, 4.193, 5.904], [-10.376, 10.377, 7.478], [-2.061, 2.104, 7.478], [-6.244, 10.374, 7.502], [-2.101, 6.263, 7.542], [-6.242, 6.206, 7.551], [0.024, 6.243, 9.086], [0.02, 2.089, 9.073], [-8.32, 10.374, 9.106], [-8.345, 6.186, 9.136], [-4.171, 6.255, 9.175], [-8.389, 8.276, 10.435], [0.164, 4.17, 10.412], [-4.025, 4.137, 10.451], [4.113, 4.169, 10.422], [-4.378, 8.314, 10.578], [-6.272, 4.302, 11.637], [-10.446, 8.315, 11.743], [-1.895, 4.095, 11.747], [2.136, 4.213, 11.864], [-6.45, 8.361, 11.958], [-4.155, 4.184, 13.029], [-4.173, 8.241, 13.261], [-2.102, 6.278, 13.236], [-10.358, 10.326, 13.4], [-6.498, 10.589, 13.545], [-6.183, 6.156, 13.598], [-1.7, 2.151, 13.563], [-6.417, 8.456, 15.183], [-8.443, 6.496, 15.205], [2.556, 3.827, 15.287], [0.344, 1.744, 15.348], [-0.948, 7.278, 15.404], [-3.138, 5.164, 15.408], [-9.238, 9.29, 15.862], [-0.239, 4.408, 16.067], [-3.67, 7.857, 16.096], [-7.104, 11.274, 16.078], [-5.733, 5.766, 16.224], [-2.319, 2.311, 16.162], [-9.029, 11.126, 16.82], [-11.063, 9.04, 16.825], [-0.06, 6.262, 16.928], [-2.103, 4.236, 16.896], [-5.57, 7.71, 16.906], [-7.691, 5.602, 16.898], [-7.538, 7.577, 17.7], [-5.452, 9.626, 17.723], [1.532, 2.668, 17.727], [-1.976, 6.149, 17.793], [-0.511, 0.552, 17.781], [-4.004, 4.03, 17.841], [-6.82, 4.759, 18.732], [-10.256, 8.222, 18.664], [-1.227, 3.349, 18.703], [-4.745, 6.856, 18.753], [-8.2, 10.297, 18.687], [0.83, 5.428, 18.738], [-2.831, 7.007, 19.574], [-6.291, 10.474, 19.521], [-1.41, 1.449, 19.528], [-4.91, 4.939, 19.566], [-8.359, 8.392, 19.512], [0.679, 3.511, 19.528], [-0.899, 7.156, 20.346], [-8.516, 6.468, 20.316], [0.511, 1.6, 20.327], [-2.966, 5.069, 20.35], [-6.45, 8.554, 20.337], [2.58, 3.691, 20.338], [-3.675, 7.861, 21.354], [-7.143, 11.33, 21.308], [-2.262, 2.291, 21.336], [-5.748, 5.771, 21.36], [-9.205, 9.235, 21.321], [-0.193, 4.38, 21.323], [-7.687, 5.638, 22.135], [-11.119, 9.08, 22.135], [-2.106, 4.213, 22.139], [-5.601, 7.704, 22.146], [-9.054, 11.152, 22.142], [-0.031, 6.29, 22.137], [-1.964, 6.146, 22.918], [-5.459, 9.639, 22.925], [-0.566, 0.594, 22.972], [-4.031, 4.055, 22.938], [-7.522, 7.55, 22.947], [1.493, 2.689, 22.943], [-6.834, 4.78, 23.934], [-10.294, 8.249, 23.945], [-1.252, 3.358, 23.933], [-4.747, 6.842, 23.932], [-8.216, 10.317, 23.942], [0.813, 5.445, 23.947], [-2.812, 6.999, 24.704], [-6.3, 10.476, 24.74], [-1.421, 1.437, 24.758], [-4.891, 4.897, 24.717], [-8.374, 8.406, 24.748], [0.66, 3.527, 24.752], [-0.902, 7.132, 25.541], [-8.548, 6.494, 25.554], [0.467, 1.644, 25.639], [-2.952, 5.08, 25.512], [-6.458, 8.561, 25.553], [2.548, 3.689, 25.603]]}}], "notes_on_the_results": {"notes": ["in 1 of its 3 cells the two crystals have mixed, so the interface isn't abrupt: the barrier there is that of the mixed layer found, and not of the contact's own crystal and face, and the interface energy includes the heat of that reaction, as far as this thin cell and short search let it go", "the search could add or remove atoms at the chemical potentials given, as if from a reservoir, and the interface energy includes what that gained; had the two crystals been their only source, with pure elements left over or the alloy's proportions shifted, the same cells would give 0.97 J/m², or less if those elements reacted in turn", "along (001) this ordered alloy is a stack of pure planes, and the search tried only three of each face's four endings, so which parent compound's layer meets the contact, and a surplus of up to a plane, may come from that limit or from only a slight preference"]}, "run_times": ["structure search with the learned potential PET-MAD, 5 runs (108 to 203 atoms): 532 to 975 s each on 16 vCPUs (AMD EPYC).", "r²SCAN relaxation in our DFT code, 3 runs (166 to 191 atoms): 344 to 408 s each on 16 vCPUs (AMD EPYC).", "r²SCAN single point in our DFT code (166 atoms): 614 s on 60 vCPUs (Intel Xeon).", "r²SCAN single point in our DFT code, 2 runs (181 to 191 atoms): 233 to 367 s each on 60 vCPUs (AMD EPYC, Intel Xeon)."]}